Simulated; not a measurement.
{"reaction": "[Zn(H₂O)₆]²⁺ + CN⁻ ⇌ [Zn(CN)(H₂O)₅]⁺ + H₂O", "what": "Binding of CN⁻, to give Zn(II) with 1 × cyanide, at a net charge of +1", "ligand": {"name": "cyanide", "as_a_neutral_molecule": "HCN", "SMILES_without_its_movable_protons,_and_with_its_donors_numbered": "[C-:1]#[N:2]"}, "about": "An equilibrium in water at 25 °C and infinite dilution, of the sort that decides what wet etches, cleans and polishes dissolve and keep in solution. A complex here has one central atom, and is given in its lowest form found, with whatever number of bound waters that has. Ions and ligands are crossed to fill series, so many of these species would really precipitate, polymerise or react further, or form too slowly to be seen, and none of that is considered.", "series": ["Binding of CN⁻, to give M(II) with 1 × cyanide, at a net charge of +1", "Binding of L, with a charge of −1, to give Zn(II) with 1 × L, at a net charge of +1", "Binding of CN⁻, to give Zn(II) with n × cyanide, at a net charge of +2 − n"], "method": {"solvent": "There are two models of the water, both inside a continuum. The fuller one gives each solute 12 explicit outer waters, beyond any that are bound to its centre. The other has no outer waters. The continuum has no hydrogen bonds, and hydrates small or highly charged ions too weakly, so without outer waters a reaction that neutralises charge is often too favourable by many powers of ten.", "structures": "The learned potential OrbMol-v2, with a cheap continuum and corrections from DFT, searched the number of bound waters, the donors, the protons' places, the shape and the conformation. The lowest forms were then relaxed in B3LYP-D4 by PySCF, in C-PCM water with SMD's radii, with def2-SVP on H to F, def2-TZVP on heavier atoms (less the main groups' f functions), and diffuse functions on N, chalcogens and halogens. They were ranked by their free energy in ωB97M-V, the main method, less 8 kJ/mol for each bound water, which is our estimate of its gain from outer waters. The lowest was given outer waters, as were any close second and any likely form with one or two more bound waters, which may last only among outer ones. The lowest of those was then taken, by that method and the potential's vibrations, or by DFT's own where those were in doubt. It's used in every method. The model with no outer waters uses the form from which that cluster was begun, which needn't be its own lowest. Except under its clusters, a species is described below as it is with no outer waters.", "outer_waters": "The learned potential searched about 250 arrangements of the outer waters on that form, and B3LYP-D4 relaxed the whole of the likeliest cluster in which the solute keeps its protons and ligands. Its vibrations are from one-sided differences of DFT's forces, less the potential's estimate of their anharmonic error. A solute X has the chemical potential of X(H₂O)₁₂, less that of (H₂O)₁₂ at a twelfth of the liquid's concentration. One minimum so stands for the liquid's many arrangements. Bound waters may come off as it relaxes, which leaves more than 12 outer ones, and those further ones are subtracted at water's own chemical potential. The solute's conformation isn't searched again among the waters, so it may keep an inner hydrogen bond that they would really open. A free ligand, or an ion with only water's ligands, usually has the mean of two or three independent searches. Any CCSD(T) value with outer waters is ωB97M-V's, plus what CCSD(T) changes in the reaction without them, in which each proton is for this counted as H₃O⁺ less H₂O. There is none if a species has another form among the waters.", "free_energies": "All methods share the terms for nuclear motion: a rigid rotor with B3LYP-D4's unscaled harmonic vibrations, from differences of its forces, with Grimme's free-rotor entropy for modes under about 100 cm⁻¹. Small imaginary wavenumbers, which waters' nearly free turns often give, count as real. The terms include the spin's multiplicity and the symmetry number, which for a complex and its clusters is that of its donors on the nearest ideal polyhedron, halved if it's chiral and its ligand isn't. A linear complex has the whole molecule's, if that is larger. Other forms, conformers and orbital degeneracy aren't counted. Solutes are at 1 mol/L, and water is the pure liquid.", "energies": "Final energies are single points by PySCF, in the def2-TZVPD basis with density fitting, in SMD's continuum of water at 25 °C, with SMD18's radii for Br and I and at least 2 Å for each metal. Elements past Kr have def2's scalar-relativistic core potentials, and there is no other relativity, no spin–orbit coupling and no counterpoise correction. The second continuum is C-PCM, with 1.2 times the van der Waals radii (1.32 Å for H, and at least 2.4 Å for metals) and no surface tensions. The values in a vacuum are on the same structures. There most ions with two or more negative charges don't bind their last electrons, which only the basis holds in. CCSD(T) is a composite estimate of its basis limit in a vacuum, with ωB97M-V's solvation energy added: Hartree–Fock in quadruple zeta, MP2's correlation extrapolated from triple and quadruple zeta (both by PySCF), and Psi4's DLPNO-CCSD(T) less its local MP2 in triple zeta, with its normal cut-offs, but for a tight one on pairs and looser ones on triples. The bases are jun-cc-pV(n+d)Z for H, B to F and Al to Cl, cc-pwCVnZ for the d block, and aug-cc-pwCVnZ less its highest diffuse shell for the heavier p block, with core potentials from Cu on. The d block's outer cores and the heavier p block's d shells are correlated, and other cores are frozen. On 14 small reactions of ours, the local approximation was 0.014 eV (0.6% of their mean size) from canonical CCSD(T) on average, and at most 0.04 eV (3%), and bound every complex a little too weakly.", "water": "With outer waters, a water molecule's chemical potential is the step from (H₂O)₁₂ to (H₂O)₁₃, by the means of about 16 searches of each. Without them, it's that of one molecule in the continuum, at 55.34 mol/L.", "properties": "Charges, spins and Wiberg's bond orders are of ωB97M-V's orbitals in SMD, in intrinsic atomic orbitals that are built on the free atoms' Hartree–Fock orbitals. The frontier levels are that calculation's too, where the lowest empty one is often a diffuse state, and the dipole is about the centre of mass.", "tests": "Of 464 species that were searched again with twice the starts, 13 came out over 14 kJ/mol lower with outer waters, which is 2.5 powers of ten in a constant, and 13 as much higher. The largest fall was 25 kJ/mol. Of 925 searches of outer waters on ions that had several, 1 ended over 25 kJ/mol above their middle one, or the lower of two. Such a stray is left out, but wouldn't be noticed in a complex with a ligand, which nearly always has only one. In 189 reactions with no outer waters, ωB97M-V/def2-QZVPPD was 2.9 kJ/mol from the main method on average (4.2% of their free energies' mean size). In 189 reactions with no outer waters, ωB97M-V by Psi4 was 0.9 kJ/mol from the main method on average (1.3% of their free energies' mean size).", "runs": "The runs below include those on rival forms, whose warnings needn't apply to the forms that are used."}, "results": [{"model": "with 12 outer waters", "equation": "[Zn(H₂O)₆]²⁺ + CN⁻ ⇌ [Zn(CN)(H₂O)₅]⁺ + H₂O", "known_error": "Against 553 binding constants that were measured, or follow from measured constants, ωB97M-V's values with 12 outer waters were 2.5 powers of ten off on average (50% of their mean size), with a mean error of +1.8. The other methods' average misses were: PBE0-D3(BJ) 3.3, r²SCAN-D4 2.9, CCSD(T) 2.5 (on 131). Between like-charged cases that differ only in the ion or the ligand, the 2741 changes were off by 67% of their measured mean size, and 92% of the 1754 of a power of ten or more had the right sign. Within one oxidation state, the 2708 changes were off by 67% of their measured mean size, and 92% of the 1736 of a power of ten or more had the right sign. The check of ωB97M-V, whose marks were 2 powers of ten, 50% and 85%, was missed. For the 270 with a ligand that we class, like this one, as binding by one donor, the mean error was +0.3, with a standard deviation of 1.9. For the 137 with this case's charges, the mean error was +1.3, with a standard deviation of 2.0. For the 45 with this ion, the mean error was +2.7, with a standard deviation of 2.1. For the 3 with this ligand, the mean error was +0.3.", "scatter": "Independent searches of one solute's outer waters scatter by about 6 kJ/mol, which here is a standard deviation of about 1.3 in the value.", "log₁₀ K of binding": {"ωB97M-V": 6.9, "PBE0-D3(BJ)": 7.6, "r²SCAN-D4": 7.4, "CCSD(T)": 7.8}, "agreement": "The 4 methods agree in sign, and span 0.9, or 13% of ωB97M-V's value. They share the structures and the model of the water, whose errors aren't in that spread."}, {"model": "with no outer waters", "equation": "[Zn(H₂O)₆]²⁺ + CN⁻ ⇌ [Zn(CN)(H₂O)₅]⁺ + H₂O", "known_error": "Against 553 binding constants that were measured, or follow from measured constants, ωB97M-V's values with no outer waters were 9.3 powers of ten off on average (185% of their mean size), with a mean error of +9.3. The other methods' average misses were: PBE0-D3(BJ) 10.0, r²SCAN-D4 10.1, LC-ωPBE-D3(BJ) 10.4, CCSD(T) 9.1 (on 188). Between like-charged cases that differ only in the ion or the ligand, the 2741 changes were off by 121% of their measured mean size, and 93% of the 1754 of a power of ten or more had the right sign. Within one oxidation state, the 2708 changes were off by 120% of their measured mean size, and 93% of the 1736 of a power of ten or more had the right sign. The check of ωB97M-V, whose marks were 2 powers of ten, 50% and 85%, was missed. For the 270 with a ligand that we class, like this one, as binding by one donor, the mean error was +6.9, with a standard deviation of 5.1. For the 137 with this case's charges, the mean error was +7.7, with a standard deviation of 4.2. For the 45 with this ion, the mean error was +8.0, with a standard deviation of 5.3. For the 3 with this ligand, the mean error was +0.2.", "log₁₀ K of binding": {"ωB97M-V": 10.2, "PBE0-D3(BJ)": 11.4, "r²SCAN-D4": 10.8, "LC-ωPBE-D3(BJ)": 11.6, "CCSD(T)": 11.2}, "agreement": "The 5 methods agree in sign, and span 1.4, or 14% of ωB97M-V's value. They share the structures and the model of the water, whose errors aren't in that spread.", "in_another_continuum": {"ωB97M-V in C-PCM": 10.5}}], "free_energy's_parts_kJ_per_mol": {"ωB97M-V energy in a vacuum": -843.7, "ωB97M-V SMD solvation": 778.0, "B3LYP-D4 nuclear motion, with spin and symmetry": 7.7, "total with no outer waters": -58.0, "ωB97M-V change to the model with outer waters": 18.9, "total with 12 outer waters": -39.1}, "species": [{"species": "[Zn(H₂O)₆]²⁺", "spin": "singlet", "coordination_number": 6, "shape": "octahedral", "bonds_to_the_centre": [{"donor": "H₂O", "B3LYP-D4_lengths_Å": [2.12, 2.12, 2.121, 2.125, 2.128, 2.128], "ωB97M-V_bond_orders": [0.11, 0.11, 0.11, 0.11, 0.11, 0.11]}], "ωB97M-V_charges_e": {"Zn": 1.58, "H₂O, on average": 0.07}, "most_positive_proton": {"on": "O", "ωB97M-V_charge_e": 0.436, "B3LYP-D4_bond_length_Å": 0.971}, "ωB97M-V_levels_eV": {"highest filled": -12.048, "lowest empty": 0.319}, "ωB97M-V_dipole_D": 6.14, "ωB97M-V_SMD_solvation_energy_kJ_per_mol": -912.2, "CCSD_T1_diagnostic": 0.0096, "B3LYP-D4_zero_point_energy_kJ_per_mol": 382.4, "B3LYP-D4_symmetric_stretch_of_the_bonds_to_the_centre_cm⁻¹": 347, "symmetry_number": 24, "searched": {"relaxations by the learned potential": 264, "constitutions ranked by DFT": 9, "forms that DFT began to relax": 6}, "other_forms": [{"form": "[Zn(H₂O)₅]²⁺", "spin": "singlet", "shape": "trigonal bipyramidal", "donors": {"H₂O": 5}, "free_energy_above_it_with_no_outer_waters_kJ_per_mol": {"ωB97M-V": 15.4, "PBE0-D3(BJ)": 12.4, "r²SCAN-D4": 18.5, "LC-ωPBE-D3(BJ)": 10.0}}], "its_clusters_with_outer_waters": [{"hydrogen_bonds_given_to_the_outer_waters": 12, "hydrogen_bonds_taken_from_them": 5, "ωB97M-V_charge_on_them_e": 0.56, "B3LYP-D4_bonds_to_the_centre_Å": {"H₂O": [2.102, 2.126, 2.15, 2.161, 2.169, 2.171]}, "ωB97M-V_chemical_potential_less_that_with_no_outer_waters_kJ_per_mol": -14.2}, {"hydrogen_bonds_given_to_the_outer_waters": 12, "hydrogen_bonds_taken_from_them": 5, "ωB97M-V_charge_on_them_e": 0.54, "B3LYP-D4_bonds_to_the_centre_Å": {"H₂O": [2.125, 2.137, 2.139, 2.141, 2.162, 2.184]}, "ωB97M-V_chemical_potential_less_that_with_no_outer_waters_kJ_per_mol": -15.3}, {"hydrogen_bonds_given_to_the_outer_waters": 11, "hydrogen_bonds_taken_from_them": 4, "ωB97M-V_charge_on_them_e": 0.56, "B3LYP-D4_bonds_to_the_centre_Å": {"H₂O": [2.119, 2.123, 2.126, 2.138, 2.162, 2.198]}, "ωB97M-V_chemical_potential_less_that_with_no_outer_waters_kJ_per_mol": -17.9}]}, {"species": "CN⁻", "spin": "singlet", "ωB97M-V_most_negative_donor's_charge_e": -0.61, "ωB97M-V_levels_eV": {"highest filled": -9.935, "lowest empty": 2.224}, "ωB97M-V_dipole_D": 0.54, "ωB97M-V_SMD_solvation_energy_kJ_per_mol": -266.2, "CCSD_T1_diagnostic": 0.0174, "B3LYP-D4_zero_point_energy_kJ_per_mol": 12.9, "symmetry_number": 1, "searched": {"relaxations by the learned potential": 88, "constitutions ranked by DFT": 1, "forms that DFT began to relax": 4}, "its_clusters_with_outer_waters": [{"hydrogen_bonds_given_to_the_outer_waters": 0, "hydrogen_bonds_taken_from_them": 3, "ωB97M-V_charge_on_them_e": -0.23, "ωB97M-V_chemical_potential_less_that_with_no_outer_waters_kJ_per_mol": -8.0}, {"hydrogen_bonds_given_to_the_outer_waters": 0, "hydrogen_bonds_taken_from_them": 3, "ωB97M-V_charge_on_them_e": -0.22, "ωB97M-V_chemical_potential_less_that_with_no_outer_waters_kJ_per_mol": -2.8}, {"hydrogen_bonds_given_to_the_outer_waters": 0, "hydrogen_bonds_taken_from_them": 5, "ωB97M-V_charge_on_them_e": -0.25, "ωB97M-V_chemical_potential_less_that_with_no_outer_waters_kJ_per_mol": -12.7}]}, {"species": "[Zn(CN)(H₂O)₅]⁺", "spin": "singlet", "coordination_number": 6, "shape": "octahedral", "opposite_each_other": ["C of CN and H₂O", "H₂O and H₂O", "H₂O and H₂O"], "bonds_to_the_centre": [{"donor": "C of CN", "B3LYP-D4_lengths_Å": [2.051], "ωB97M-V_bond_orders": [0.31]}, {"donor": "H₂O", "B3LYP-D4_lengths_Å": [2.172, 2.178, 2.18, 2.192, 2.194], "ωB97M-V_bond_orders": [0.1, 0.08, 0.08, 0.08, 0.08]}], "ωB97M-V_charges_e": {"Zn": 1.53, "CN": -0.82, "H₂O, on average": 0.06}, "most_positive_proton": {"on": "O", "ωB97M-V_charge_e": 0.432, "B3LYP-D4_bond_length_Å": 0.971}, "ωB97M-V_levels_eV": {"highest filled": -11.044, "lowest empty": 0.499}, "ωB97M-V_dipole_D": 12.19, "ωB97M-V_SMD_solvation_energy_kJ_per_mol": -369.6, "CCSD_T1_diagnostic": 0.0109, "B3LYP-D4_zero_point_energy_kJ_per_mol": 337.4, "symmetry_number": 4, "searched": {"relaxations by the learned potential": 132, "constitutions ranked by DFT": 20, "forms that DFT began to relax": 6}, "other_forms": [{"form": "[Zn(CN)(H₂O)₄]⁺", "spin": "singlet", "shape": "trigonal bipyramidal", "donors": {"C of CN": 1, "H₂O": 4}, "free_energy_above_it_with_no_outer_waters_kJ_per_mol": {"ωB97M-V": -2.5, "PBE0-D3(BJ)": -6.1, "r²SCAN-D4": -1.5, "LC-ωPBE-D3(BJ)": -9.1}}, {"form": "[Zn(CN)(H₂O)₃]⁺", "spin": "singlet", "shape": "tetrahedral", "donors": {"C of CN": 1, "H₂O": 3}, "free_energy_above_it_with_no_outer_waters_kJ_per_mol": {"ωB97M-V": 4.3, "PBE0-D3(BJ)": -2.6, "r²SCAN-D4": 8.0, "LC-ωPBE-D3(BJ)": -8.3}}], "B3LYP-D4_harmonic_wavenumbers_cm⁻¹": "64 66 70 86 93 96 100 102 114 124 127 135 145 155 198 214 250 256 296 299 318 344 388 397 411 413 427 520 532 538 541 550 1571 1575 1576 1578 1583 2257 3750 3752 3753 3754 3755 3826 3829 3829 3830 3831", "B3LYP-D4_atoms_Å": "Zn 0.000 0.000 0.000; C 1.525 -0.533 1.263; N 2.395 -0.838 1.980; O 1.229 1.090 -1.430; O -1.603 0.617 -1.330; O -0.588 1.853 1.017; O 0.098 -1.686 -1.398; O -1.560 -1.106 1.047; H -0.461 2.651 0.477; H 0.737 1.761 -1.929; H -0.080 -2.538 -0.967; H -1.416 -1.182 2.004; H -1.923 -0.116 -1.880; H 0.973 -1.787 -1.806; H -2.390 0.966 -0.883; H -2.451 -0.733 0.952; H 1.977 1.564 -1.031; H -0.080 2.015 1.828", "forms_compared_with_outer_waters": {"about": "Each is from its own search, and as DFT left it. Their free energies are by ωB97M-V and the learned potential's vibrations, and are unsure by about 10 kJ/mol. ", "forms": [{"form": "[Zn(CN)(H₂O)₅]⁺", "spin": "singlet", "shape": "octahedral", "donors": {"C of CN": 1, "H₂O": 5}, "free_energy_kJ_per_mol": 0}, {"form": "[Zn(CN)(H₂O)₄]⁺", "spin": "singlet", "shape": "trigonal bipyramidal", "donors": {"C of CN": 1, "H₂O": 4}, "free_energy_kJ_per_mol": 2}]}, "its_clusters_with_outer_waters": [{"hydrogen_bonds_given_to_the_outer_waters": 10, "hydrogen_bonds_taken_from_them": 7, "ωB97M-V_charge_on_them_e": 0.34, "B3LYP-D4_bonds_to_the_centre_Å": {"C of CN": [2.09], "H₂O": [2.15, 2.171, 2.208, 2.211, 2.213]}, "ωB97M-V_chemical_potential_less_that_with_no_outer_waters_kJ_per_mol": -13.8}], "the_first_cluster's_B3LYP-D4_atoms_Å": "Zn 0.000 0.000 0.000; C 1.487 -1.042 1.036; N 2.369 -1.492 1.658; O 1.507 0.709 -1.457; O -1.392 1.216 -1.098; O 0.186 1.786 1.285; O -0.488 -1.658 -1.379; O -1.605 -0.797 1.226; H 0.736 2.501 0.872; H 1.174 1.509 -1.927; H -0.604 -2.457 -0.813; H -1.596 -0.460 2.161; H -1.898 0.643 -1.724; H 0.283 -1.824 -1.976; H -2.097 1.654 -0.559; H -2.521 -0.659 0.879; H 2.338 1.011 -1.012; H 0.657 1.526 2.111; O 0.314 3.080 -2.281; H 0.756 3.469 -1.498; H -0.440 2.573 -1.907; O -2.077 2.686 2.534; H -1.225 2.499 2.064; H -1.968 3.553 2.953; O 4.645 0.273 1.834; H 3.945 -0.414 1.885; H 4.618 0.721 2.694; O 1.717 -1.571 -2.972; H 2.476 -2.102 -2.689; H 1.814 -0.708 -2.502; O 3.718 1.772 -0.240; H 4.471 1.943 -0.824; H 4.083 1.269 0.535; O 1.259 0.783 3.624; H 1.815 0.045 3.322; H 1.787 1.264 4.280; O -3.502 2.275 0.291; H -3.950 3.054 -0.071; H -3.107 2.549 1.159; O -2.862 -0.711 -2.425; H -3.429 -0.722 -1.625; H -2.075 -1.239 -2.165; O 1.751 3.641 0.077; H 2.572 3.096 0.003; H 1.999 4.449 0.550; O -1.505 0.211 3.748; H -0.538 0.341 3.845; H -1.832 1.105 3.511; O -4.065 -0.375 0.103; H -4.875 -0.694 0.527; H -4.070 0.608 0.196; O -1.125 -3.449 0.610; H -0.364 -3.803 1.094; H -1.316 -2.581 1.034"}], "run_times": ["a search by a learned potential (OrbMol-v2, with a cheap continuum), with single points by B3LYP-D4 in C-PCM water in PySCF, 3 runs (2 to 22 atoms): 18 to 226 s each on 8 vCPUs (AMD EPYC).", "relaxation of the likeliest forms by B3LYP-D4 in C-PCM water, in PySCF, 2 runs (18 to 19 atoms): 367 to 412 s each on 8 vCPUs (AMD EPYC).", "a search by a learned potential (OrbMol-v2, with a cheap continuum), with single points and forces by B3LYP-D4 in C-PCM water in PySCF, 2 runs (18 to 19 atoms): 164 to 276 s each on 8 vCPUs (AMD EPYC).", "relaxation of the likeliest forms by B3LYP-D4 in C-PCM water, in PySCF, 2 runs (2 to 3 atoms): 17 to 29 s each on 4 vCPUs (AMD EPYC).", "vibrations by B3LYP-D4 in C-PCM water, in PySCF, 3 runs (2 to 12 atoms): 5 to 264 s each on 4 vCPUs (AMD EPYC).", "def2-TZVPD single points in PySCF, in four functionals in SMD water, and in ωB97M-V also in C-PCM and a vacuum, 9 runs (2 to 19 atoms): 11 to 457 s each on 4 vCPUs (AMD EPYC).", "vibrations by B3LYP-D4 in C-PCM water, in PySCF, 4 runs (15 to 19 atoms): 155 to 260 s each on 16 vCPUs (AMD EPYC).", "a search of outer waters by a learned potential (OrbMol-v2, with a cheap continuum), 8 runs (38 to 55 atoms): 283 to 1,092 s each on 32 vCPUs (AMD EPYC, Intel Xeon).", "relaxation with outer waters by B3LYP-D4 in C-PCM water, in PySCF, 8 runs (38 to 55 atoms): 224 to 1,089 s each on 16 vCPUs (AMD EPYC).", "vibrations with outer waters by B3LYP-D4 in C-PCM water, in PySCF, 11 runs (38 to 55 atoms): 590 to 2,538 s each on 32 vCPUs (AMD EPYC, Intel Xeon).", "def2-TZVPD single points in PySCF, in three functionals in SMD water, 5 runs (51 to 55 atoms): 1,024 to 1,382 s each on 16 vCPUs (AMD EPYC, Intel Xeon).", "def2-TZVPD single points in PySCF, in three functionals in SMD water, 3 runs (38 atoms): 683 to 754 s each on 8 vCPUs (AMD EPYC)."]}